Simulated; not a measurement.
{"formula": "CaGaO(BO3)", "space_group": "Ccc2", "property": "second-order optical susceptibility", "method": {"name": "r²SCAN perturbation theory to third order, for the electrons at low frequency with the ions held", "program": "The DFT code, with our own scripts for the figures over directions", "known_error": "In our tests on 17 crystals with gaps over 1.5 eV in r²SCAN, a main entry was typically 15% from the one measured with infrared light and at worst 3 times it, in NaNO₂, and small entries were far rougher."}, "notes": ["The response has local fields but no excitons, and keeps r²SCAN's own gap, which is about 4.7 eV on its k-mesh, though a mesh can miss the band edges.", "d is half of χ⁽²⁾, in Voigt's notation with x, y and z along a, b and c. Symmetry, and Kleinman's at low frequency, gives the entries that aren't listed, and all change sign in the inverted crystal.", "A powder's d is Kurtz and Perry's root mean square over orientations, which ignores phase matching. The largest d is a size, without its sign.", "Miller's ratio is the powder's d over the cube of the mean linear susceptibility.", "The remaining notes are on the crystal's structure and ground state.", "The gap in r²SCAN is typically 20 to 30% too narrow, by our tests."], "structure": {"cell": {"a": 8.302, "b": 15.485, "c": 5.846}, "sites": [["Ca", "8d", 0.1421, 0.0909, 0], ["Ga", "8d", 0.0178, 0.2941, 0.2731], ["B", "8d", 0.24, 0.3917, 0.5401], ["O", "8d", 0.0368, 0.2288, 0.0182], ["O", "8d", 0.129, 0.0569, 0.5735], ["O", "8d", 0.1528, 0.3701, 0.7333], ["O", "8d", 0.1971, 0.3641, 0.3229]], "relaxed_in": "r²SCAN", "starting_structure": "a measured one from the Crystallography Open Database"}, "values": {"powder_d_pm_per_V": 0.52, "largest_d_with_pump_and_harmonic_polarised_alike_pm_per_V": 0.86, "light_polarised_for_that_d": "along c", "d_pm_per_V": {"d33": -0.86, "d31": 0.6, "d32": 0.39}, "refractive_indices_for_light_polarised": {"along a": 1.644, "along b": 1.617, "along c": 1.678}, "miller_ratio_pm_per_V": 0.105}, "ground_state": {"method": "r²SCAN", "program": "dft", "energy_above_hull_meV_per_atom": 10, "magnetic_order": "none"}, "run_times": {"this_property": ["r²SCAN DFPT Raman tensors and χ⁽²⁾ with their ground state (28 atoms, 12 k-points, 36-point k-mesh for the density and further k-points of its own for the field's response): 2.4 min on 16 vCPUs (AMD EPYC)."]}}